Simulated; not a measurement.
{"fragment": "Ti(CH3)Cp2", "formula": "TiC11H13", "abbreviations": {"Cp": "cyclopentadienyl, C5H5"}, "face": "C54-TiSi₂(111)", "about": "Part of a network of reactions for the thermal atomic layer deposition of TiSi2 on itself. The slab was cut from the crystal at rev-vdW-DF2's lattice (a = 4.805, b = 8.267, c = 8.541 Å), and is 6.9 Å thick, with its lowest 42% of atoms held and Si outermost. In rev-vdW-DF2 it had the lowest surface energy of 26 endings of 9 low-index faces that aren't polar, each in its smallest cell, at chemical potentials midway between those of the film's equilibria with its two neighbouring solids. In rev-vdW-DF2's tests of this slab with Cl, CO and an adatom, a finer k-mesh than the energies' moved an energy of adsorption by up to 0.01 eV (1.1%), a wider cell (where the site was the same) by 0.006 eV (0.5%), and more held layers by 0.04 eV (3.5%), where the percentages are of those energies' mean size. The film is taken to be this form of the crystal, though it may grow in another, or be amorphous.", "method": "Plane-wave PAW DFT. rev-vdW-DF2 made the structures and vibrations, from starts that learned potentials proposed, and r²SCAN+rVV10, optB88-vdW and RPBE are single points on those structures. optB88-vdW is close kin to rev-vdW-DF2, so their agreement shows little, and RPBE has no dispersion, so it binds large fragments too weakly. A star marks what is adsorbed. Each fragment is alone in its cell on a clean face, where a film that grows is crowded and rough. Energies are electronic, with no zero-point energy unless they say so. The slab is Ti32Si64, with its lowest 40 atoms held, in a cell of 1.82 nm² by 25 Å, with a dipole correction. Its k-mesh is 2×2 shifted for structures and 2×2 shifted for energies, which are extrapolated from a Gaussian smearing of 0.2 eV. Each energy had a search for lower electronic states. rev-vdW-DF2's also tested for a magnet, and the other methods have spin only where it found one. Free molecules and solids were relaxed in rev-vdW-DF2 too, in cells and meshes of their own, and each method has one cutoff for them and the slab. Atoms count as bonded within 1.22 times the sum of their covalent radii plus 0.1 Å, and hollows of different stacking aren't told apart. Wavenumbers are with the slab held still, so by the reduced mass the stretch of a bond to one of its atoms is too low, by up to about half where that atom is much the lighter.", "search": "The learned potential PET-MAD relaxed 112 starts, which were made by docking it at random sites. It then tried 96 changes to the lowest. Another learned potential relaxed 144 more starts. DFT relaxed 4 of the proposed structures.", "known_errors": ["Against 9 binding energies of H, O and small molecules on Ru, Rh and Ir, derived from measurements, the mean absolute error was 0.33 eV (29% of the mean size) in rev-vdW-DF2, 0.49 (43%) in r²SCAN+rVV10, 0.33 (29%) in optB88-vdW and 0.29 (25%) in RPBE. In rev-vdW-DF2, all of them were too strong. RPBE's error is mostly that of NH₃ and two alkanes, which it binds too weakly or not at all. In rev-vdW-DF2, 7 differences between them of over 0.2 eV (0.61 on average) were 25% off, and 100% had the right sign. So rev-vdW-DF2 missed our pass mark (0.2 eV and 25%, with differences under 50% off and 85% right in sign). Trends between faces are barely tested. No measured case had a halogen, a precursor or a large ligand, or was on Mo or a compound.", "In all 26 whole reactions that were checked against tabulated enthalpies (of metal halides, carbonyls and RuO₄), all four methods put the way from the gaseous precursor to the film too far uphill, by a mean 1.6 to 1.9 eV a molecule (47% to 57% of the mean size). Their spread doesn't show this error, and how it's shared among the steps is unknown.", "A random 75 early fragments were searched again, about three times as hard and from another seed. In rev-vdW-DF2 that found a state over 0.1 eV lower (3% of a mean formation energy) in 6 of them, by at most 0.8 eV. The larger ones among them had had about 50 to 65 starts on PET-MAD, where later ones have 112."], "first_starts_that_became_something_else_on_PET-MAD": {"TiCp2* + CH3*": 7, "Ti(cyclo[CCHCHCHCH])(CH3)(Cp)* + H*": 3}, "formation_energy_eV": {"reaction": "Ti(solid) + 11 CH4(g) → Ti(CH3)Cp2* + 15.5 H2(g)", "rev-vdW-DF2": 9.66, "r²SCAN+rVV10": 10.91, "optB88-vdW": 9.43, "RPBE": 12.51, "range": "3.08 eV, 29% of their mean size (1.48 eV without RPBE)", "signs": "agree"}, "in_rev-vdW-DF2": {"bonded": "Ti to 1 Si", "bonds_to_the_slab_Å": {"Ti1–Si(s)": [2.73]}, "own_bonds_Å": {"Ti1–C2": 2.18, "Ti1–C6": 2.39, "Ti1–C8": 2.41, "C6–C8": 1.42, "Ti1–C10": 2.4, "C8–C10": 1.41, "Ti1–C12": 2.36, "C10–C12": 1.42, "Ti1–C14": 2.35, "C6–C14": 1.42, "C12–C14": 1.43, "Ti1–C16": 2.37, "Ti1–C18": 2.4, "C16–C18": 1.42, "Ti1–C20": 2.38, "C18–C20": 1.41, "Ti1–C22": 2.37, "C20–C22": 1.43, "Ti1–C24": 2.38, "C16–C24": 1.42, "C22–C24": 1.42}, "bader_charge_e": 0.31, "bader_charges_e": {"Ti1": 1.6, "C2": -0.39, "C6": -0.15, "C8": -0.13, "C10": -0.11, "C12": -0.14, "C14": -0.15, "C16": -0.14, "C18": -0.11, "C20": -0.15, "C22": -0.16, "C24": -0.11}, "work_function_eV": {"clean": 4.68, "with_it": 4.01}, "largest_move_of_a_slab_atom_Å": 0.21, "wavenumbers_cm-1": "31 40 46 68 77 84 98 106 184 192 223 257 258 274 303 319 354 420 461 506 592 593 595 601 696 797 799 801 810 814 820 830 832 832 834 890 899 903 904 1003 1005 1012 1014 1050 1053 1057 1059 1113 1129 1130 1247 1250 1361 1365 1366 1372 1389 1398 1426 1427 1430 1433 2905 2977 3005 3109 3113 3119 3124 3131 3136 3146 3150 3157 3159", "poses_and_their_eV_above_it_on_the_structures_mesh": [["Ti to 1 Si", 0.0], ["Ti to 1 Si; C to 1 Si", 0.06]], "structure_Å": "Ti1 0.00 0.00 2.91; C2 -2.08 -0.65 2.91; H3 -2.75 0.13 2.52; H4 -2.41 -0.91 3.93; H5 -2.20 -1.56 2.29; C6 0.40 2.31 2.44; H7 0.82 2.63 1.49; C8 -0.98 2.20 2.74; H9 -1.80 2.38 2.05; C10 -1.10 1.77 4.09; H11 -2.04 1.57 4.61; C12 0.20 1.61 4.62; H13 0.44 1.30 5.63; C14 1.13 1.94 3.59; H15 2.22 1.93 3.67; C16 0.50 -1.63 4.56; H17 -0.05 -1.63 5.49; C18 1.71 -0.94 4.30; H19 2.25 -0.32 5.01; C20 2.08 -1.17 2.96; H21 2.94 -0.76 2.44; C22 1.10 -2.04 2.38; H23 1.12 -2.45 1.38; C24 0.13 -2.33 3.38; H25 -0.73 -2.97 3.25; Si(s) 0.18 -0.03 0.18"}, "doubts": ["Some of these results are doubtful; see the notes after them."], "notes_on_the_results": {"doubts": ["In DFT 1 of its 4 starts didn't stay whole, and the lowest of those became TiCp2* + CH3*, so this minimum may be a high and short-lived one, whose energy is no guide to how strongly the face binds it."]}, "run_times": ["a search for a fragment's poses with the learned potential PET-MAD (121 atoms): 1,305 s on 16 vCPUs (Intel Xeon).", "relaxations with a learned potential, and not DFT (121 atoms): 34 s on one shared H100.", "rev-vdW-DF2 relaxation of a slab, 5 runs (96 to 121 atoms): 48 to 907 s each on 16 vCPUs (AMD EPYC).", "rev-vdW-DF2 single point on a slab, with a search for lower electronic states, 4 runs (96 to 121 atoms): 31 to 248 s each on 16 vCPUs (AMD EPYC, Intel Xeon).", "r²SCAN+rVV10 single point on a slab, with a search for lower electronic states, 2 runs (96 to 121 atoms): 117 to 338 s each on 16 vCPUs (AMD EPYC).", "optB88-vdW single point on a slab, with a search for lower electronic states, 2 runs (96 to 121 atoms): 30 to 49 s each on 16 vCPUs (AMD EPYC).", "RPBE single point on a slab, with a search for lower electronic states, 2 runs (96 to 121 atoms): 22 to 27 s each on 16 vCPUs (AMD EPYC).", "rev-vdW-DF2 force constants of an adsorbate by finite differences in the DFT code, 5 runs (121 atoms): 567 to 2,096 s each on 16 vCPUs (AMD EPYC, Intel Xeon)."]}